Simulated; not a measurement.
{"formula": "Be2Ge2AsP3", "space_group": "C2", "property": "lattice thermal conductivity", "of": {"temperature_K": 600}, "method": {"name": "the phonons' Boltzmann equation with three-phonon, four-phonon and isotope scattering, and wave-like tunnelling between branches, on forces from r²SCAN", "program": "The DFT code, phono3py 4.13 and FourPhonon 1.3, with our own scripts for the force constants", "known_error": "In our test of r²SCAN near 300 K on 44 crystals that are bonded in three dimensions, it lay typically 13% above single crystals' measured values and 50% above polycrystals', and one in ten was off by a factor of 2."}, "notes": ["As and P are ordered here on sites with like surroundings, over which a real sample may mix them at random. The conductivity is the ordered model's. Scattering by disorder is left out, so the disordered alloy's may be several times lower, above all where it mixes unlike masses.", "The conductivity is a mean over directions, for the perfect lattice as it is at 0 K, whether or not that survives to this temperature.", "The force constants were fitted to the forces in 178 randomly displaced supercells, with Born charges found by perturbation theory with r²SCAN.", "The strongest bonds set the cubic forces' share, which says little of a loosely held atom.", "The carriers' medians are weighted by the heat that each mode carries, and that of the free path needn't be the product of the other two. These medians follow whichever modes still carry the heat, so more scattering can raise them.", "Branches are counted from the lowest at each wavevector.", "The phonons' mesh has 1,210 wavevectors, and a listed mode's share of the heat is that of all its equivalent wavevectors together. The modes nearest Γ also stand for the longer waves that the mesh misses, so their shares, and those of the lowest frequencies, depend on the mesh.", "The grains' walls are taken to scatter every phonon. The values by axis within one grain have the bulk crystal's tunnelling.", "An element's sites are numbered in the order in which the structure lists them.", "Wavevectors q are in the reciprocal axes of the conventional cell."], "structure": {"cell": {"a": 11.739, "b": 5.235, "c": 5.241, "beta": 116.47}, "sites": [["Be", "4c", 0.1283, 0, 0.87], ["Ge", "4c", 0.1265, 0.513, 0.3815], ["As", "2a", 0, 0.2265, 0], ["P", "2b", 0, 0.7838, 0.5], ["P", "4c", 0.2499, 0.2571, 0.7739]], "relaxed_in": "r²SCAN", "starting_structure": "a calculated one from the Open Quantum Materials Database"}, "values": {"conductivity_W_per_m_K": 23, "conductivity_by_axis_W_per_m_K": {"a": 24, "b": 22, "c": 23}, "isotopically_pure_conductivity_W_per_m_K": 24, "conductivity_in_100_nm_grains_W_per_m_K": 9.1, "conductivity_by_axis_within_one_100_nm_grain_W_per_m_K": {"a": 9.3, "b": 9.0, "c": 9.2}, "frequency_below_which_heat_is_carried_in_100_nm_grains_cm-1": {"50%": 90, "90%": 204}, "percent_of_heat_by_the_lowest_three_branches_in_100_nm_grains": 75, "lattice_thermal_diffusivity_mm2_per_s": 11, "isochoric_heat_capacity_MJ_per_m3_K": 2.17, "heat_carriers": {"median_free_path_nm": 200, "median_speed_km_per_s": 3.4, "median_lifetime_ps": 50, "percent_of_heat_capacity_that_carries_half_the_heat": 1.0}, "frequency_below_which_heat_is_carried_cm-1": {"50%": 73, "90%": 126}, "percent_of_heat_by_frequency_cm-1": {"0 to 40": 19, "40 to 60": 15, "60 to 80": 26, "80 to 100": 22, "100 to 120": 8, "120 to 140": 3, "140 to 160": 2, "160 to 180": 1, "over 180": 5}, "percent_of_heat_by_branch": {"1": 37, "2": 25, "3": 26, "4": 2, "5": 2, "6": 2, "7 to 24": 6}, "modes_that_carry_the_most_heat": [{"branch": 3, "at": "q = (1/5, 0, 0)", "equivalent_wavevectors": 2, "frequency_cm-1": 39, "speed_km_per_s": 6.1, "lifetime_ps": 210, "percent_of_heat": 3.0}, {"branch": 3, "at": "q = (0, 1/11, 0)", "equivalent_wavevectors": 2, "frequency_cm-1": 36, "speed_km_per_s": 6.2, "lifetime_ps": 200, "percent_of_heat": 2.9}, {"branch": 1, "at": "q = (1/5, 1/11, 0)", "equivalent_wavevectors": 4, "frequency_cm-1": 30, "speed_km_per_s": 3.4, "lifetime_ps": 360, "percent_of_heat": 2.7}, {"branch": 1, "at": "q = (0, 1/11, 1/11)", "equivalent_wavevectors": 4, "frequency_cm-1": 31, "speed_km_per_s": 3.5, "lifetime_ps": 250, "percent_of_heat": 1.9}, {"branch": 3, "at": "q = (1/5, 1/11, −1/11)", "equivalent_wavevectors": 4, "frequency_cm-1": 62, "speed_km_per_s": 6.7, "lifetime_ps": 54, "percent_of_heat": 1.6}, {"branch": 1, "at": "q = (1/5, 0, −1/11)", "equivalent_wavevectors": 2, "frequency_cm-1": 25, "speed_km_per_s": 4.0, "lifetime_ps": 220, "percent_of_heat": 1.4}, {"branch": 3, "at": "q = (0, 0, 1/11)", "equivalent_wavevectors": 2, "frequency_cm-1": 43, "speed_km_per_s": 6.5, "lifetime_ps": 77, "percent_of_heat": 1.2}, {"branch": 3, "at": "q = (1/5, 1/11, 0)", "equivalent_wavevectors": 4, "frequency_cm-1": 58, "speed_km_per_s": 6.3, "lifetime_ps": 44, "percent_of_heat": 1.1}], "heat_capacity_weighted_anharmonic_linewidth_percent_of_frequency": 0.71, "cubic_forces_at_classical_thermal_displacements_percent_of_harmonic": 21, "four_phonon_percent_of_heat_carrying_phonons_scattering": 11, "tunnelling_percent_of_conductivity": 0}, "ground_state": {"method": "r²SCAN", "program": "dft", "energy_above_hull_meV_per_atom": 4, "magnetic_order": "none"}, "notes_on_the_results": {"notes": ["The conductivity would be 14% higher without four-phonon scattering, and unchanged in the relaxation-time approximation.", "Our own correction for the longest sound waves, which phono3py's mesh samples poorly, gives 11% of the conductivity.", "By the fitted force constants, the lowest optical mode at Γ is 131 cm⁻¹, with 58% of its kinetic energy on Ge, 21% on As and 19% on P (16% on P2); and the lowest mode of the waves that double the cell, at q = (1/2, 1/2, 1/2), is 91 cm⁻¹, with 50% of its kinetic energy on Ge, 38% on As and 11% on P.", "A separate calculation of its harmonic spectrum, by frozen waves, found no imaginary mode at its own wavevectors.", "The remaining notes are on the crystal's structure and ground state.", "At its size, the gap in r²SCAN is typically 20 to 40% too narrow, by our tests, and can be under half the real one."]}, "run_times": {"this_property": ["Drawing of randomly displaced supercells: 1 s on 4 vCPUs (AMD EPYC).", "r²SCAN single point, 78 runs: from 7 s (40 atoms, 12 k-points) to 15 s (40 atoms, 24 k-points) on 16 vCPUs (AMD EPYC), summing to 12 min.", "r²SCAN single point, 104 runs: from 13 s (24 atoms, 18 k-points) to 25 s (40 atoms, 9 k-points) on 4 vCPUs (AMD EPYC), summing to 33 min.", "r²SCAN DFPT permittivity and Born charges with their ground state (8 atoms, 147 k-points, 9×9×9 k-mesh for the density and further k-points of its own for the field's response): 2.5 min on 4 vCPUs (AMD EPYC 9R45).", "phono3py and FourPhonon, phonon Boltzmann transport with three-phonon scattering and randomly sampled four-phonon processes, after a fit of force constants to given forces (8 atoms, 1,210 three-phonon q-points): 6.5 min on 16 vCPUs (AMD EPYC).", "Together these used 7.4 vCPU-hours."]}}